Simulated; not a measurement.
{"formula": "Ca2Al2O5", "space_group": "Fmmm", "property": "point defect", "of": {"defect": "O vacancy", "site": ["O", "8f", 0.25, 0.25, 0.25]}, "method": {"name": "r²SCAN supercell at one k-point, searched from several starting structures in PBEsol, corrected for its size, and set against HSE06's band edges", "program": "VASP 6.6.1, with our DFT code for the band edges and the permittivity, and pydefect 0.10.1 for the correction", "known_error": "Seven anion vacancies' levels were 0.6 eV from measured ones on average; formation energies were 0.5 eV off for Schottky and Frenkel pairs, nearly all in halides, and a like calculation of neutral oxygen vacancies was 0.8 eV off."}, "notes": ["The remaining notes are on the crystal's structure and ground state.", "The crystal lies 28 meV per atom above another structure of this formula, a measured one (COD 9002389) in space group Ima2.", "The gap in r²SCAN is typically 20 to 30% too narrow, by our tests."], "caution": "Some of these results are doubtful; see the notes after them.", "values": {"host_band_gap_eV": 5.16, "stable_charges": [2, 1, 0], "further_charges_may_be_stable": true, "transition_levels": [{"charges": "+2/+1", "above_valence_band_eV": 2.94, "below_conduction_band_eV": 2.22}, {"charges": "+1/0", "above_valence_band_eV": 3.77, "below_conduction_band_eV": 1.39}], "formation_energy_with_fermi_level_at_valence_band_top_eV": {"+2": -5.07, "+1": -2.13, "0": 1.64}, "formation_energy_with_fermi_level_in_mid_gap_eV": 0.09, "growth_for_these_energies": {"favours_the_defect": "most", "chemical_potentials_from_elements_at_0_K_eV": {"O": -5.54}, "in_equilibrium_with": ["the phases into which the crystal would decompose, in its place", "solid CaO from the Materials Project", "solid Ca₅Al₆O₁₄ from the Materials Project", "solid Ca₆Al₇O₁₆ from the Materials Project"]}, "opposite_growth": {"chemical_potentials_from_elements_at_0_K_eV": {"O": -1.1}, "in_equilibrium_with": ["the phases into which the crystal would decompose, in its place", "O₂ gas at 1000 K and 1 bar"], "adds_to_formation_energy_eV": 4.43}, "unpaired_electrons": {"+2": 0, "+1": 1, "0": 0}, "capture_of_a_carrier": {"charge_before": 1, "captures": "hole", "zero_phonon_line_eV": 2.94, "relaxation_energy_eV": 1.41, "mean_phonon_energy_meV": 65, "huang_rhys_factor": 21.6, "classical_barrier_to_nonradiative_capture_eV": 0.41, "emission_peak_if_radiative_eV": 1.53, "emission_width_at_300_K_eV": 0.78}}, "structure": {"cell": {"a": 7.439, "b": 7.616, "c": 14.447}, "sites": [["Ca", "16m", 0, 0.227, 0.1437], ["Al", "8d", 0.25, 0, 0.25], ["Al", "8g", 0.3232, 0, 0], ["O", "8f", 0.25, 0.25, 0.25], ["O", "8h", 0, 0.3356, 0], ["O", "8i", 0, 0, 0.2619], ["O", "16n", 0.2185, 0, 0.1082]], "relaxed_in": "r²SCAN", "starting_structure": "a calculated one from the Alexandria database"}, "ground_state": {"method": "r²SCAN", "program": "our DFT code", "energy_above_hull_meV_per_atom": 28, "magnetic_order": "none"}, "notes_on_the_results": {"notes": ["Charges from +2 to 0 were calculated, in a supercell of 90 atoms whose images lie 11.0 Å apart. There, at one mean-value k-point, away from Γ, VASP relaxed nine defect structures with PBEsol, and then, with r²SCAN, the best at each charge that the defect held. A relaxation stops, often at its first step in the second functional, once it is predicted to gain under 4 meV more in the first or 8 meV in the second, and that gain is counted. One that runs out of steps may have up to 50 meV left. The size correction (after Kumagai and Oba) uses a static permittivity of 9.8 to 11.7 by axis. Of three sites it is on the one that is lowest at a charge of +2, by 0.08 and 1.59 eV in PBEsol. Its other charges were started only there, and on another site its levels may differ. Of the four sites that O has, only three were calculated.", "Aligned by the mean electrostatic potential, HSE06's valence-band top lies 0.80 eV below r²SCAN's, and its conduction-band bottom 0.19 eV above r²SCAN's, whose gap is 4.16 eV with the supercell's settings. Unless it is said below, a deep level stays put while those edges move, so its depth changes by that edge's shift.", "At a charge of +2, its 2 nearest Al (at first 1.90 Å away) move about 0.2 Å outwards. At a charge of +1, with one unpaired electron, its 2 nearest Al (at first 1.90 Å away) move about 0.15 Å outwards. At a charge of 0, its 2 nearest Al (at first 1.90 Å away) move by under 0.05 Å on average.", "These energies put the crystal 26 meV per atom above its competing phases of other formulas, which is within the functional's error, so it is taken as level with them, which narrows the chemical potentials' range or fixes them.", "At a charge of +1 the defect can capture a hole from the valence-band top, which frees 2.94 eV. The atoms then move, by 2.0 amu^½ Å in mass-weighted distance, and give 1.41 eV to phonons, so the emission peaks at 1.53 eV. Of that relaxation, 0.44 eV is the correction for the cell's size, mostly for the ions' polarisation beyond it. The motion and its forces are only those within the cell. By the forces that set off that motion, the phonons' mean energy is 65 meV, and so the Huang–Rhys factor is 22. That makes the band 0.72 eV wide at half its height in the cold, and 0.78 eV at 300 K. The two states' parabolas cross 0.41 eV up, which is the classical barrier to capture without light. Any error in HSE06's gap passes into these energies. Stiff modes rule the phonons' mean energy, so the Huang–Rhys factor is a lower bound. The hole is taken from its band's edge, though by this method it first traps itself in this crystal, by 0.36 eV, which would lower the zero-phonon line by as much. In our tests in GaN, this method's emission peaks were 0.15 to 0.9 eV too low.", "No run was made at a negative charge, since the search stops where PBEsol shows no level of the defect's own for more electrons, so such a state isn't ruled out.", "O₂ is taken as no richer than at 1000 K and 1 bar, and all else is at 0 K. With the Fermi level less than 2.53 eV above the valence-band top its energy is below zero, so it would form until it had pushed the Fermi level back.", "HSE06 often makes so wide a gap too narrow, by a few tenths of an eV or, in the widest, by over 2 eV, so levels may lie further from one edge or both than is given, and one just inside the true gap may be missed. The edges' error also passes into the formation energies of charged states, and of those with a shallow or localised carrier."]}, "run_times": {"this_property": ["Our DFT code, r²SCAN single point (18 atoms, 45 k-points): 8 s on 4 vCPUs (AMD EPYC).", "Our DFT code, HSE06 single point (18 atoms, 32 k-points): 25 s on 16 vCPUs (AMD EPYC).", "Our DFT code, r²SCAN single point with band energies (18 atoms, 96 k-points, bands at 4 k-points): 15 s on 4 vCPUs (AMD EPYC).", "Our DFT code, r²SCAN DFPT Γ-point phonons, permittivity and Born charges with their ground state (18 atoms, 45 k-points, further k-points of its own for the field's response): 24 s on 16 vCPUs (AMD EPYC).", "pydefect, finite-size charge corrections, 10 runs: 2 to 3 s each on 4 vCPUs, summing to 22 s.", "Its runs, timed or not, include those on the perfect crystal, and any on an element, but not those behind its hull of competing phases."]}}